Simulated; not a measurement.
{"formula": "ZrMo2O8", "space_group": "C2/m", "property": "point defect", "of": {"defect": "Nb on Zr's site"}, "method": {"name": "r²SCAN+rVV10 supercell at one k-point, searched from several starting structures in PBEsol, relaxed in VASP, given its energies by single points in our DFT code, corrected for its size, and set against HSE06's band edges, with VASP's changes of energy in a larger supercell of 132 atoms", "program": "VASP 6.6.1 for the supercells' structures, with our DFT code for their energies, our DFT code for the band edges and the permittivity, and pydefect 0.10.1 for the correction", "known_error": "Twenty donors' levels were 0.15 eV from measured ones on average, but the seven deeper than 0.1 eV were 0.4 off and the worst 1.4; formation energies were 0.5 eV off for Schottky and Frenkel pairs, nearly all in halides, and a like calculation of neutral oxygen vacancies was 0.8 eV off; those tests had no larger supercell. All those tests but the oxygen vacancies' had VASP's energies for the supercells, and not our DFT code's. The cells weren't relaxed again in our DFT code, which would usually change the energies only slightly. A capture's relaxation and emission peak are more sensitive to that."}, "notes": ["Charges from +1 to −1 were calculated, in a supercell of 66 atoms whose images lie 9.7 Å apart. There, at one mean-value k-point, away from Γ, VASP relaxed ten defect structures with PBEsol, and then, with r²SCAN+rVV10, the best at each charge that the defect held. A relaxation stops, often at its first step in the second functional, once it is predicted to gain under 4 meV more in the first or 8 meV in the second, and that gain is counted. One that runs out of steps may have up to 50 meV left. The size correction (after Kumagai and Oba) uses a static permittivity of 10 to 24 by axis.", "Where Nb has a partly filled d or f shell, its levels are less sure, since r²SCAN misplaces such a shell.", "Each charge's spin was chosen in PBEsol, at a k-point that splits degenerate levels, so a higher one may be the true one. Only the nearest neighbours are listed, so longer bonds may be left out. In such a compound of Mo, HSE06's gap may be too wide as well as too narrow, and the levels' depths err with it. The edges' error also passes into the formation energies of charged states, and of those with a shallow or localised carrier.", "The remaining notes are on the crystal's structure and ground state.", "In a wide-gap oxide of Ti, V, Nb, Ta, Mo or W, the gap in r²SCAN+rVV10 is typically 0 to 15% below the measured edge of absorption, by our tests."], "caution": "Some of these results are doubtful; see the notes after them.", "values": {"host_band_gap_eV": 4.29, "stable_charges": [1, 0, -1], "transition_levels": [{"charges": "+1/0", "above_valence_band_eV": 3.36, "below_conduction_band_eV": 0.93, "kind": "electron localised at the defect"}, {"charges": "0/-1", "above_valence_band_eV": null, "below_conduction_band_eV": null}], "formation_energy_with_fermi_level_at_valence_band_top_eV": {"+1": -2.74, "0": 0.62, "-1": 4.88}, "formation_energy_with_fermi_level_in_mid_gap_eV": -0.59, "growth_for_these_energies": {"favours_the_defect": "most", "chemical_potentials_from_elements_at_0_K_eV": {"Nb": -6.11, "Zr": -8.08}, "in_equilibrium_with": ["the phases into which the crystal would decompose, in its place", "solid ZrO₂ from the Materials Project", "solid Mo₈O₂₃ from the Materials Project", "solid Nb₂O₅ from the Materials Project"]}, "unpaired_electrons": {"+1": 0, "0": 1, "-1": 2}}, "structure": {"cell": {"a": 9.713, "b": 6.024, "c": 5.383, "beta": 94.35}, "sites": [["Zr", "2a", 0, 0, 0], ["Mo", "4i", 0.3452, 0, 0.3172], ["O", "4i", 0.1612, 0, 0.284], ["O", "4i", 0.3882, 0, 0.6325], ["O", "8j", 0.107, 0.2446, 0.8243]], "relaxed_in": "r²SCAN+rVV10", "starting_structure": "a calculated one from the Materials Project"}, "ground_state": {"method": "r²SCAN+rVV10", "program": "our DFT code", "energy_above_hull_meV_per_atom": 26, "magnetic_order": "none"}, "notes_on_the_results": {"notes": ["Aligned by the mean electrostatic potential, HSE06's valence-band top lies 0.64 eV below r²SCAN+rVV10's, and its conduction-band bottom 0.34 eV above r²SCAN+rVV10's, whose gap is 3.30 eV with the supercell's settings. Unless it is said below, a deep level stays put while those edges move, so its depth changes by that edge's shift.", "The formation energies and levels are from single points in our DFT code with r²SCAN+rVV10, at the same k-point, on the structures that VASP relaxed: the perfect cell's and the defect's at charges of +1, 0 and −1, and also as the trapped electron distorts it. The elements' energies are our DFT code's too, as the chemical potentials are. The structures, the spins, the orbitals that decide which states count, the changes in the larger supercell and the relaxation that follows a capture are VASP's. So are r²SCAN's own gap and band edges above, and the energy by which the perfect crystal traps a carrier, which therefore compares only roughly with the energies here.", "With r²SCAN+rVV10, VASP also relaxed the states that are stable or nearly so in a larger supercell, of 132 atoms whose images lie 12.3 Å apart, and corrected them likewise. That changed their energies by 0.00 eV at +1, +0.02 eV at 0, +0.05 eV at 0 with the electron trapped and −0.10 eV at −1. The results include those changes, while the structures, the relaxation that follows a capture and any other state's energy are the first cell's. Counting from the valence-band top, the first cell alone gave (+1/0) at 3.31 eV.", "At the level (+1/0) the electron is localised on a single Mo (one with 5 O neighbours). Its energy is taken from the orbital that it fills, in the distorted cell with that orbital empty, since r²SCAN would spread it out, and moves with the conduction-band bottom from r²SCAN to HSE06. The level (0/−1) isn't settled, since if the localised electron comes out too deep, it comes out too near the conduction band. The crossing (+1/−1) doesn't depend on that, and lies 3.81 eV above the valence-band top.", "At a charge of +1, it has 6 O at 1.98 to 2.01 Å, where Zr had 6 O at 2.07 to 2.10 Å. At a charge of −1, with two unpaired electrons and 39% of the atoms' spin on one Nb, it has 6 O at 2.03 to 2.06 Å, where Zr had 6 O at 2.07 to 2.10 Å. At a charge of 0 the defect has the localised electron. 57% of its orbital is on one Mo, with 12% on one Nb and 12% in all on two O nearby. The Mo's 5 bonds to O, of 1.70 to 2.56 Å, change by between −0.32 and +0.13 Å. The Mo moves 0.23 Å relative to those neighbours.", "These energies put the crystal 20 meV per atom above its competing phases of other formulas, which is within the functional's error, so it is taken as level with them, which narrows the chemical potentials' range or fixes them.", "No figures are given for its capture of a hole at a charge of 0, since the larger supercell changed the energies of the two charges, but the atoms' relaxation between them was calculated only in the smaller one.", "By this method an electron also traps itself in the perfect crystal, by 0.34 eV, so no more than the rest of its depth binds it to the defect.", "These numbers aren't settled, and are only for information. Counted from the valence-band top, the runs put the level (0/−1) at 4.26 eV.", "O₂ is taken as no richer than at 1000 K and 1 bar, and all else is at 0 K. With the Fermi level less than 2.74 eV above the valence-band top its energy is below zero, so it would form until it had pushed the Fermi level back.", "The remaining notes are on the crystal's structure and ground state.", "The crystal's relaxation moved far from the starting structure.", "The crystal lies 26 meV per atom above another structure of this formula, a measured one (COD 1540280) in space group C2/c."]}, "run_times": {"this_property": ["Our DFT code, r²SCAN single point, 2 runs (11 atoms): 8 s (72 k-points) and 14 s (240 k-points) on 4 vCPUs (AMD EPYC).", "Our DFT code, r²SCAN single point with band energies (11 atoms, 72 k-points, bands at 123 k-points): 7 s on 16 vCPUs (AMD EPYC).", "Our DFT code, r²SCAN single point with band energies, 2 runs (11 atoms): 8 s (135 k-points, bands at 4 k-points) and 9 s (72 k-points, bands at 19 k-points) on 4 vCPUs (AMD EPYC).", "Our DFT code, HSE06 single point with band energies (11 atoms, 36 k-points, bands at 5 k-points): 49 s on 16 vCPUs (AMD EPYC).", "Our DFT code, r²SCAN DFPT Γ-point phonons, permittivity and Born charges with their ground state (11 atoms, 72 k-points, further k-points of its own for the field's response): 19 s on 16 vCPUs (AMD EPYC).", "pydefect, finite-size charge corrections, 22 runs: 2 to 4 s each on 4 vCPUs, summing to 53 s.", "Our DFT code, r²SCAN+rVV10 single point, 5 runs (66 atoms, 1 k-point): from 16 s (charged cell) to 38 s (spin-polarised, charged cell) on 4 vCPUs (Intel Xeon), summing to 2.1 min.", "Our DFT code, r²SCAN+rVV10 single point with band energies, 2 runs (11 atoms, 135 k-points): 9 s (bands at 4 k-points) and 9 s (bands at 16 k-points) on 4 vCPUs (Intel Xeon).", "Its runs, timed or not, include those on the perfect crystal, and any on an element, but not those behind its hull of competing phases."]}}